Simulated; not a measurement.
{"formula": "BaSr2Pd", "space_group": "Cmcm", "property": "Bader charges", "method": {"name": "r²SCAN+rVV10, with Bader's analysis of the density", "program": "our DFT code", "known_error": "In our tests on over 100 crystals, our DFT code's and VASP's mean charges of an element differed by 0.01 e in the median, and by about 0.3 e at most, in perchlorates, where our DFT code's match a calculation with all the electrons."}, "notes": ["A Bader charge is not an oxidation state: in a salt it's usually smaller, and in an alloy it also counts how the atoms share the space.", "Our own script averages the atoms' charges, and gives any maximum of the density on a bond between two like atoms of a non-metal or metalloid to those atoms.", "Electrons between the atoms, as in an electride, count as an atom's unless the density has a maximum there."], "structure": {"cell": {"a": 4.322, "b": 14.316, "c": 10.543}, "sites": [["Ba", "4c", 0, 0.0867, 0.25], ["Sr", "8f", 0, 0.3501, 0.0729], ["Pd", "4c", 0, 0.7458, 0.25]], "relaxed_in": "r²SCAN+rVV10", "starting_structure": "a calculated one from the Alexandria database"}, "values": {"mean_charges_e": {"Ba": 0.71, "Sr": 0.75, "Pd": -2.22}, "mean_basin_volumes_Å3": {"Ba": 41.5, "Sr": 36.2, "Pd": 49.3}}, "ground_state": {"method": "r²SCAN+rVV10", "program": "our DFT code", "energy_above_hull_meV_per_atom": 22, "magnetic_order": "none"}, "run_times": {"this_property": ["Our DFT code, r²SCAN+rVV10 single point with Bader charges (8 atoms, 288 k-points): 12 s on 16 vCPUs (AMD EPYC)."]}}